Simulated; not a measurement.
{"formula": "MgPd9Zn2", "space_group": "P4/mmm", "property": "optical response and colour of a metal", "method": {"name": "r²SCAN", "program": "dft", "known_error": "In our tests on 21 metals, its reflectance near 633 nm missed the measured one by 4 percentage points in the median, but by 19 to 28 in copper, TiN and AuAl₂, and in an earlier test by 38 in VN."}, "notes": ["The spectrum is that of independent particles, without local fields or spin–orbit coupling. The free electrons' damping isn't calculated, but taken as 0.1 eV. The transitions between bands are smeared by 0.1 eV, and their lifetimes, which would smooth peaks and dips, are left out.", "A reflectance is a flat surface's at normal incidence, and the colour is that of its mirror reflection in daylight. They and ε are means over polarisations. The film is free-standing and has that mean ε, and the sunlight is AM1.5G. The sphere is far smaller than the wavelength, and a value for a range is a mean over photon energy.", "The lowest plasmon is taken as the first energy at which ε₁ rises through zero with an ε₂ under 2, or under 5 if that zero is sharp."], "values": {"unscreened_plasma_energy_of_free_electrons_eV": 5.3, "least_unscreened_plasma_energy_over_polarisations_eV": 5.2, "polarisation_of_plasmon_and_onset": "none, as they are those of the mean ε", "lowest_plasmon_eV": null, "interband_onset_eV": null, "reflectance_percent": {"450 nm": 61, "550 nm": 61, "633 nm": 61, "650 nm": 62}, "permittivity_at_633_nm": {"ε1": -7.2, "ε2": 17}, "interband_ε2": {"0.5 eV": 108, "0.75 eV": 52, "1 eV": 23, "1.25 eV": 17, "1.5 eV": 17, "2 eV": 17, "3 eV": 9.8, "5 eV": 5.0}, "plasmonic_quality_−ε1/ε2_at_633_nm": 0.42, "colour_CIELAB": {"L*": 82, "a*": -1, "b*": -1, "C*": 1}, "sunlight_absorbed_by_an_opaque_piece_percent": 31, "daylight_through_a_10_nm_film_percent": 24, "width_of_hyperbolic_range_eV": 0.0, "absorption_of_a_small_sphere_in_water_um2_per_um3": {"400 to 700 nm": 17, "700 to 1350 nm": 5.0}, "mean_interband_ε2_from_800_to_2500_nm": 36}, "structure": {"cell": {"a": 3.893, "c": 11.667}, "sites": [["Mg", "1a", 0, 0, 0], ["Pd", "1c", 0.5, 0.5, 0], ["Pd", "2e", 0, 0.5, 0.5], ["Pd", "2h", 0.5, 0.5, 0.3349], ["Pd", "4i", 0, 0.5, 0.1713], ["Zn", "2g", 0, 0, 0.3366]], "relaxed_in": "r²SCAN", "starting_structure": "a calculated one from the Alexandria database"}, "ground_state": {"method": "r²SCAN", "program": "dft", "energy_above_hull_meV_per_atom": 44, "magnetic_order": "none"}, "notes_on_the_results": {"notes": ["The free electrons' plasma energy is 5.30 eV (5.4 across c and 5.2 along c). The mean ε₁ first rises through zero at 7.33 eV, but with an ε₂ of 2.7 that is too damped to count as a plasmon. With such a loss a zero counts only if its width is under a fifth of its energy, and this one's width is more than that energy. The mean ε has no plasmon up to 24 eV.", "Up to 8 eV, the mean ε₂ of the transitions between bands has a local peak of 8.1 at 4.5 eV. It is already over 1 at 0.3 eV, the lowest energy that is looked at, so no onset is given.", "Between 0.5 and 5 eV, a small sphere of it in water absorbs with its most prominent peak at 3.96 eV, where its cross-section for each volume is 67 μm² per μm³ and ε is −2.2 + 6.0i. By 5 eV that cross-section has risen further, to 104. The sphere's plasmon needs ε₁ near −3.5 and a small ε₂."]}, "run_times": {"this_property": ["r²SCAN single point with independent-particle optics (12 atoms, 324 k-points, 162-point k-mesh for the optics, 200 bands, k·p interpolation between the k-points): 4.8 min on 4 vCPUs (Intel Xeon)."]}}